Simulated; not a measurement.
{"formula": "LiMn(CO3)2", "space_group": "P-1", "property": "Bader charges", "method": {"name": "r²SCAN+U (U = 1.7 eV on Mn), with Bader's analysis of the density", "program": "our DFT code", "known_error": "In our tests on over 100 crystals, our DFT code's and VASP's mean charges of an element differed by 0.01 e in the median, and by about 0.3 e at most, in perchlorates, where our DFT code's match a calculation with all the electrons."}, "notes": ["Sites are numbered by element in the order of the structure's list, and are given only where an element's atoms differ by 0.05 e or more.", "A Bader charge is not an oxidation state: in a salt it's usually smaller, and in an alloy it also counts how the atoms share the space.", "Our own script averages the atoms' charges, and gives any maximum of the density on a bond between two like atoms of a non-metal or metalloid to those atoms.", "The remaining notes are on the crystal's structure and ground state.", "In our tests on oxides, the gap in r²SCAN with a U missed measured ones by 0.5 eV on average, and was about as often too wide as too narrow.", "r²SCAN+U can choose the wrong magnetic order, or give one to a crystal that really has none."], "values": {"mean_charges_e": {"Li": 0.92, "Mn": 1.92, "C": 2.39, "O": -1.27}, "charges_of_unlike_sites_e": {"O1": -1.25, "O2": -1.31, "O3": -1.25}, "mean_basin_volumes_Å3": {"Li": 3.2, "Mn": 8.0, "C": 2.9, "O": 12.7}}, "structure": {"cell": {"a": 4.531, "b": 4.646, "c": 5.608, "alpha": 68.12, "beta": 66.43, "gamma": 61.99}, "sites": [["Li", "1a", 0, 0, 0], ["Mn", "1h", 0.5, 0.5, 0.5], ["C", "2i", 0.2308, 0.2534, 0.2639], ["O", "2i", 0.0505, 0.4784, 0.7294], ["O", "2i", 0.2426, 0.9847, 0.2483], ["O", "2i", 0.4931, 0.73, 0.7327]], "relaxed_in": "r²SCAN+U (U = 1.7 eV on Mn)", "starting_structure": "a calculated one from the Materials Project"}, "ground_state": {"method": "r²SCAN+U", "program": "our DFT code", "energy_above_hull_meV_per_atom": 0, "magnetic_order": "antiferromagnetic"}, "run_times": {"this_property": ["Our DFT code, r²SCAN+U single point with Bader charges (20 atoms, 216 k-points, spin-polarised): 43 s on 16 vCPUs (Intel Xeon)."]}}